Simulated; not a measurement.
{"formula": "RaLaFeO4", "space_group": "I4mm", "property": "magnetic ordering temperature, exchange couplings and magnons", "method": {"name": "r²SCAN linear response, with a classical Monte Carlo", "program": "The DFT code and UppASD 6.0.2", "known_error": "On insulators it came within a fifth of the measured ordering temperature for 10 of 16 in our first test, but within a quarter for only 3 of 11 in a second, where it gave 0.5 to 5 times the measured one."}, "notes": ["The spins are turned slightly, with all the electrons free to relax, and the energy is mapped on E = −Σ J e·e over pairs of unit vectors, so a positive J favours parallel spins.", "The response is on a k-mesh of 100 points, with 152 empty bands and a smearing of 0.05 eV.", "The response leaves out the U with which the crystal was relaxed.", "The Curie–Weiss temperature is much rougher than an ordering temperature, and can have the wrong sign where couplings compete.", "A coupling's neighbours are the number of such pairs that an atom of its first site has, on average.", "With the same couplings, quantum spins S would have mean-field and Curie–Weiss temperatures (S + 1)/S times as large as these classical ones.", "For Cr, Mn, Fe and Ni, r²SCAN's couplings are about 1.1 to 1.7 times too strong (judging by Alaei et al., arXiv:2504.15764). Classical spins order too low, which partly hides that in the temperature.", "An element's sites are numbered as they come in the structure.", "The values leave out spin–orbit coupling.", "The remaining notes are on the crystal's structure and ground state.", "Nearly all the compounds of Ra from which the hull is built are copies of like elements' compounds, so a missing competing phase is likelier than usual.", "In our tests on oxides, the gap in r²SCAN with a U missed measured ones by 0.5 eV on average, and was about as often too wide as too narrow.", "r²SCAN+U can choose the wrong magnetic order, or give one to a crystal that really has none."], "caution": "Some of these results are doubtful; see the notes after them.", "structure": {"cell": {"a": 3.935, "c": 14.015}, "sites": [["Ra", "2a", 0, 0, 0], ["La", "2a", 0, 0, 0.2852], ["Fe", "2a", 0, 0, 0.6674], ["O", "2a", 0, 0, 0.4442], ["O", "2a", 0, 0, 0.8047], ["O", "4b", 0, 0.5, 0.1583]], "relaxed_in": "r²SCAN+U (U = 2.5 eV on Fe)", "starting_structure": "a guess, made by putting other elements into another crystal's structure, with its cell estimated from like compounds, by learned potentials and a fit to DFT's volumes"}, "values": {"neel_temperature_K": 328, "mean_field_temperature_K": 750, "curie_weiss_temperature_K": -702, "model_keeps_the_order": true, "magnon_bandwidth_meV": 84, "fastest_magnon_speed_km_per_s": 36, "mean_spins_with_what_they_induce_μB": {"Fe": 4.74}, "chief_couplings": [{"pair": "Fe–Fe", "distance_Å": 3.93, "neighbours": 4, "spins": "opposed", "J_meV": -46.4}, {"pair": "Fe–Fe", "distance_Å": 5.56, "neighbours": 4, "spins": "parallel", "J_meV": 0.6}, {"pair": "Fe–Fe", "distance_Å": 7.54, "neighbours": 8, "spins": "half opposed", "J_meV": -0.11}, {"pair": "Fe–Fe", "distance_Å": 7.87, "neighbours": 4, "spins": "parallel", "J_meV": 1.1}]}, "ground_state": {"method": "r²SCAN+U", "program": "dft", "energy_above_hull_meV_per_atom": 46, "magnetic_order": "antiferromagnetic"}, "notes_on_the_results": {"notes": ["In this calculation it is an insulator. The moment on O2 (0.20 μB) counts as induced, and not as a spin.", "All of one atom's couplings add up to: Fe +194 meV. In such a sum each counts as positive where it favours this order. The model fades them out between 7 and 14 Å, and each sum is of the faded ones, though the chief couplings are given whole. In the model, parallel spins lie 188 meV per spin above this order, with the structure held.", "In the model this order is stable against every small turn, so no spiral, canting or other order lies lower.", "In one direction its order has next to no stiffness, since its layers or chains are hardly coupled or since couplings cancel, and a lone layer or chain of such spins never quite orders. So the Monte Carlo's figure is only an estimate: the temperature at which the order spreads across the finite sample that was simulated, or across one of its layers. Whether and where the real crystal orders would depend on its anisotropy and on quantum fluctuations, which are left out.", "The magnons are from linear spin-wave theory without anisotropy. The long waves' speed in the slowest direction couldn't be settled."]}, "run_times": {"this_property": ["r²SCAN single point (14 atoms, 72 k-points, spin-polarised, light settings): 78 s on 4 vCPUs (Intel Xeon).", "r²SCAN single point with exchange couplings (14 atoms, 100 k-points, spin-polarised): 2.3 min on 16 vCPUs (AMD EPYC).", "UppASD, classical Heisenberg Monte Carlo temperature scan with the model's ground state and spin waves (2 spins and 100 couplings per cell, supercells of some thousands of spins): 33 s on 16 vCPUs (AMD EPYC).", "Together these used 51 vCPU-minutes."]}}